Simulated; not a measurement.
{"formula": "PbCl2", "space_group": "Pnma", "property": "relaxed structure and ground state", "method": {"name": "rev-vdW-DF2", "program": "VASP 6.6.1", "in_general": "The crystal is relaxed with density functional theory in VASP, a plane-wave PAW code, using rev-vdW-DF2, a nonlocal van der Waals functional, with spin. DFT starts from a learned potential's guess (PET-MAD or PET-OMat) where that lies near the starting structure, and from the starting structure too where the guess goes far. A few collinear magnetic orders are tried wherever a moment survives, and the relaxation keeps the starting symmetry unless such an order lowers it. All this is at 0 K, for perfectly ordered crystals, without zero-point energy, spin–orbit coupling or a Hubbard U. VASP gives the energies, forces and stresses, and our own optimiser moves the atoms and the cell, with the stress corrected for the finite cutoff.", "caveats": ["Spin–orbit coupling, which is left out, may narrow this gap. In our tests on 186 insulators with lead, pooled over methods from PBE and r²SCAN to hybrids and G₀W₀, it took 0.3 eV off the gap in the median, and up to 1.4."]}, "values": {"volume_Å3_per_atom": 26.18, "density_g_per_cm3": 5.88, "formation_energy_eV_per_atom": -1.335, "band_gap_eV": 3.75, "least_direct_gap_eV": 3.85, "magnetic_order": "none"}, "structure": {"cell": {"a": 7.599, "b": 4.536, "c": 9.115}, "sites": [["Pb", "4c", 0.2375, 0.25, 0.096], ["Cl", "4c", 0.0194, 0.25, 0.8383], ["Cl", "4c", 0.142, 0.25, 0.4228]], "relaxed_in": "rev-vdW-DF2", "starting_structure": "a measured one from the Crystallography Open Database", "before_relaxation": {"space_group": "Pnma", "cell": {"a": 7.608, "b": 4.525, "c": 9.03}, "sites": [["Pb", "4c", 0.2383, 0.25, 0.0956], ["Cl", "4c", 0.0232, 0.25, 0.837], ["Cl", "4c", 0.139, 0.25, 0.4258]]}}, "measured": ["Measured at an unlisted temperature: a = 7.608 Å, b = 4.525 Å and c = 9.030 Å (Wyckoff, Crystal Structures, volume 1, 1963; COD 9009195). The relaxed volume is 1.1% larger. In the measured cell, the relaxed fractional coordinates put every atom within 0.04 Å of its measured place."], "notes_on_the_results": {"notes": ["Relaxed PbCl₂: space group Pnma, 12 atoms in the primitive cell, 26.18 Å³ per atom, 5.88 g/cm³", "Neighbours: Pb has 7 Cl at 2.87 to 3.08 Å [2 more Cl at 3.67 Å]. Cl1 has 3 Pb (1 at 2.87 and 2 at 3.05 Å). Cl2 has 4 Pb (2 at 2.91, 1 at 3.07 and 1 at 3.08 Å).", "Formation energy: −1.335 eV per atom, from fcc Pb (space group Fm-3m) and Cl₂ molecules.", "Magnetism: no moments survive from a start with parallel spins.", "Band gap (rev-vdW-DF2): 3.75 eV, indirect, from a point near k = (0, 0.47, 0.25) to a point near k = (0.38, 0.27, 0.02). The least direct gap is 3.85 eV, at a point near k = (0.33, 0.3, 0). Spin–orbit coupling, which is left out, may narrow this gap. In our tests on 186 insulators with lead, pooled over methods from PBE and r²SCAN to hybrids and G₀W₀, it took 0.3 eV off the gap in the median, and up to 1.4. Here k is in the reciprocal axes of the conventional cell."]}, "run_times": {"this_calculation": ["VASP, rev-vdW-DF2 single point (12 atoms, 16 k-points, spin-polarised, light settings): 54 s on 16 vCPUs (Intel Xeon).", "The learned potential PET-OMat, finite-difference Hessian to precondition DFT's relaxation, 2 runs (12 atoms): 8 to 13 s each on 4 vCPUs (AMD EPYC).", "VASP, rev-vdW-DF2 relaxation, 2 runs (12 atoms): 2.7 min (16 k-points, 4 steps) and 4.0 min (60 k-points, 5 steps) on 16 vCPUs.", "VASP, rev-vdW-DF2 single point with band energies (12 atoms, 45 k-points, bands at 238 k-points): 4.0 min on 16 vCPUs (AMD EPYC).", "Together these used 3.1 vCPU-hours."]}}